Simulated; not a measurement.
{"formula": "LiBaHoTe3", "space_group": "Cmcm", "property": "orbital make-up of the electronic states", "method": {"name": "r²SCAN+rVV10, with Löwdin's projections of the states", "program": "our DFT code", "known_error": "In our tests on 61 crystals, our DFT code and VASP agreed within 0.05 eV on a centre and 1 point on a share nine times in ten, but another choice of orbitals often changes a share by 10 to 60% of itself, and typically moves a centre by 0.1 eV, or by 0.3 for an early metal's d and 0.7 for a metal's p."}, "notes": ["Our DFT code projects the states on free atoms' orbitals, made orthogonal by Löwdin's method, and our own script averages over energy, so counts and shares are approximate.", "A shell's centre is the mean energy of the middle 80% of its filled states, over all its element's atoms, and its marks are the means around their 10% and 90% points. Its count includes its share of the bonds, so a formally empty shell has one too.", "Energies are from the valence-band top, and states are counted down to −17 eV. A shell may have gaps between its marks, so its centre is a mean and needn't be a level. Weight in a distant band can pull a mark far out, and the centre too.", "The shares of the highest filled and the lowest empty state are means over any states that are degenerate with them. Those within 0.3 eV can differ, since a flatter band nearby can outweigh that state.", "The rest of the states lies in shells that aren't named, such as most elements' outer s, or in no orbital, as between the atoms. Most metals' empty p shells aren't projected on, so their neighbours' counts and shares take in part of that weight.", "The empty d shell of Ba is projected on for the shares, and not for the counts.", "The d shells of Ba and Ho are wide enough to take in part of the neighbours' states, so their weight in the filled states can be too high.", "These states are calculated without spin–orbit coupling, which would split Ba 5p and Te 5p.", "The remaining notes are on the crystal's structure and ground state.", "Ho is calculated as trivalent, with its 4f electrons held in the core, so their moment and levels are left out. Its PAW file is pslibrary's, regenerated with an added f projector that was set by agreement with VASP.", "Without spin–orbit coupling, a narrow gap in r²SCAN+rVV10 of a compound of Sb, Te, Hg or Tl can be too wide as well as too narrow.", "With spin–orbit coupling a gap in r²SCAN+rVV10 is usually too narrow, so it needn't be nearer the real one than the gap without.", "The ground state's values with spin–orbit coupling are our DFT code's without it, plus the changes that VASP finds in r²SCAN, since our DFT code can't add it with our PAW files that hold 4f electrons in the core."], "caution": "The crystal's structure or ground state is in some doubt; see the notes after the results.", "structure": {"cell": {"a": 4.506, "b": 14.829, "c": 11.366}, "sites": [["Li", "4c", 0, 0.4711, 0.25], ["Ba", "4c", 0, 0.7501, 0.25], ["Ho", "4a", 0, 0, 0], ["Te", "4c", 0, 0.0728, 0.25], ["Te", "8f", 0, 0.3637, 0.0554]], "relaxed_in": "r²SCAN+rVV10", "starting_structure": "a calculated one from the Alexandria database"}, "values": {"filled_shells": {"Ba 5p": {"electrons_per_atom": 6.0, "centre_eV": -13.22, "lower_mark_eV": -13.4, "upper_mark_eV": -12.8}, "Ho 5d": {"electrons_per_atom": 1.9, "centre_eV": null, "lower_mark_eV": null, "upper_mark_eV": -1.1}, "Te 5s": {"electrons_per_atom": 1.8, "centre_eV": -10.26, "lower_mark_eV": -10.7, "upper_mark_eV": -9.6}, "Te 5p": {"electrons_per_atom": 5.0, "centre_eV": -1.86, "lower_mark_eV": -3.2, "upper_mark_eV": -0.8}}, "shares_within_0.3_eV_of_the_valence_band_top_percent": {"Te 5p": 93, "Ba 5d": 2, "Ho 5d": 2, "the rest": 2}, "shares_within_0.3_eV_of_the_conduction_band_bottom_percent": {"Ho 5d": 50, "Ba 5d": 37, "Te 5p": 5, "the rest": 7}, "shares_of_the_highest_filled_state_percent": {"Te 5p": 97, "Ba 5d": 1, "Te 5s": 1, "the rest": 2}, "shares_of_the_lowest_empty_state_percent": {"Ho 5d": 51, "Ba 5d": 40, "Te 5p": 2, "the rest": 7}}, "ground_state": {"method": "r²SCAN+rVV10", "program": "our DFT code", "energy_above_hull_meV_per_atom": 0, "magnetic_order_without_4f_moments": "none"}, "notes_on_the_results": {"notes": ["Part of Ho 5d lies far down, among the s bands, which pull its lower mark down to −9.1 eV, and can pull its centre too, which comes out at −2.69 eV, so neither is given as a value.", "The highest energy at which Ba 5p holds most of the states is −13.02 eV, and the next band begins 1.90 eV above that.", "The remaining notes are on the crystal's structure and ground state.", "The ground state's band edges weren't searched for again with spin–orbit coupling, so its gap with that may be too wide."]}, "run_times": {"this_property": ["Our DFT code, r²SCAN+rVV10 single point with density of states, 2 runs (12 atoms, 108 k-points, 845-point k-mesh for the density of states): 23 to 24 s each on 16 vCPUs (AMD EPYC).", "Of these, the runs added for the analysis of the shells (methods run: r²SCAN+rVV10) used 6.4 vCPU-minutes.", "Of these, the runs added for the analysis of the band edges (methods run: r²SCAN+rVV10) used 6.1 vCPU-minutes.", "A calculation may also rest on runs that weren't added for it."]}}